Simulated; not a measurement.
{"formula": "Y6NiRh5", "space_group": "Cmmm", "property": "optical response and colour of a metal", "method": {"name": "r²SCAN", "program": "dft", "known_error": "In our tests on 21 metals, its reflectance near 633 nm missed the measured one by 4 percentage points in the median, but by 19 to 28 in copper, TiN and AuAl₂, and in an earlier test by 38 in VN."}, "notes": ["The spectrum is that of independent particles, without local fields or spin–orbit coupling. The free electrons' damping isn't calculated, but taken as 0.1 eV. The transitions between bands are smeared by 0.1 eV, and their lifetimes, which would smooth peaks and dips, are left out.", "A reflectance is a flat surface's at normal incidence, and the colour is that of its mirror reflection in daylight. They and ε are means over polarisations. The film is free-standing and has that mean ε, and the sunlight is AM1.5G. The sphere is far smaller than the wavelength, and a value for a range is a mean over photon energy. The dip is the lowest clear local minimum from 390 to 750 nm, and its place is only rough.", "The lowest plasmon is taken as the first energy at which ε₁ rises through zero with an ε₂ under 2, or under 5 if that zero is sharp. The strongest peak of energy loss can lie far higher. Over 8 eV ε₁ often grazes zero, so the plasmon can be many eV wide, and another zero could have counted. Its energy hasn't been tested against measurement."], "values": {"unscreened_plasma_energy_of_free_electrons_eV": 3.86, "least_unscreened_plasma_energy_over_polarisations_eV": 3.63, "polarisation_of_plasmon_and_onset": "none, as they are those of the mean ε", "lowest_plasmon_eV": 11.37, "interband_onset_eV": null, "reflectance_percent": {"450 nm": 36, "550 nm": 41, "633 nm": 55, "650 nm": 57}, "permittivity_at_633_nm": {"ε1": -4.8, "ε2": 9.3}, "dip_in_reflectance": {"wavelength_nm": 500, "reflectance_percent": 34}, "interband_ε2": {"0.5 eV": 93, "0.75 eV": 41, "1 eV": 28, "1.25 eV": 21, "1.5 eV": 15, "2 eV": 8.8, "3 eV": 10, "5 eV": 8.4}, "plasmonic_quality_−ε1/ε2_at_633_nm": 0.52, "colour_CIELAB": {"L*": 71, "a*": 10, "b*": 8, "C*": 13}, "sunlight_absorbed_by_an_opaque_piece_percent": 40, "daylight_through_a_10_nm_film_percent": 46, "width_of_hyperbolic_range_eV": 0.0, "absorption_of_a_small_sphere_in_water_um2_per_um3": {"400 to 700 nm": 23, "700 to 1350 nm": 6.2}, "mean_interband_ε2_from_800_to_2500_nm": 33}, "structure": {"cell": {"a": 4.823, "b": 14.481, "c": 6.811}, "sites": [["Y", "4k", 0, 0, 0.2487], ["Y", "8n", 0, 0.3339, 0.2491], ["Ni", "2b", 0.5, 0, 0], ["Rh", "2c", 0.5, 0, 0.5], ["Rh", "4i", 0, 0.1665, 0], ["Rh", "4j", 0, 0.1671, 0.5]], "relaxed_in": "r²SCAN", "starting_structure": "a calculated one from the Alexandria database"}, "ground_state": {"method": "r²SCAN", "program": "dft", "energy_above_hull_meV_per_atom": 13, "magnetic_order": "none"}, "notes_on_the_results": {"notes": ["The free electrons' plasma energy is 3.86 eV (4.0 along a, 3.9 along b and 3.6 along c). The mean ε₁ first rises through zero at 2.33 eV, but with an ε₂ of 7.5 that is too damped to count as a plasmon. The lowest zero that is sharp, or has little loss, is the plasmon at 11.37 eV.", "Up to 8 eV, the mean ε₂ of the transitions between bands has a local peak of 11 at 4.1 eV. It is already over 1 at 0.3 eV, the lowest energy that is looked at, so no onset is given. A clear window, in which it stays under 1 just above the plasmon, is looked for only where the plasmon lies under 5 eV.", "Between 0.5 and 5 eV, a small sphere of it in water absorbs with its most prominent peak at 2.22 eV, where its cross-section for each volume is 28 μm² per μm³ and ε is −1.2 + 7.5i for the polarisation that absorbs most. By 5 eV that cross-section has risen further, to 57. The sphere's plasmon needs ε₁ near −3.5 and a small ε₂."]}, "run_times": {"this_property": ["r²SCAN single point with independent-particle optics (12 atoms, 270 k-points, 135-point k-mesh for the optics, 216 bands, k·p interpolation between the k-points): 2.9 min on 4 vCPUs (AMD EPYC)."]}}